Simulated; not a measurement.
{"formula": "VPt3", "space_group": "I4/mmm", "property": "a calculation that gave no result", "of": "relaxed structure and ground state", "method": {"name": "vdW-DF3-opt2", "program": "VASP 6.6.1", "in_general": "The crystal is relaxed with density functional theory in VASP, a plane-wave PAW code, using vdW-DF3-opt2, a nonlocal van der Waals functional, with spin. DFT starts from a learned potential's guess (PET-MAD or PET-OMat) where that lies near the starting structure, and from the starting structure too where the guess goes far. A few collinear magnetic orders are tried wherever a moment survives, and the relaxation keeps the starting symmetry unless such an order lowers it. All this is at 0 K, for perfectly ordered crystals, without zero-point energy, spin–orbit coupling or a Hubbard U. VASP gives the energies, forces and stresses, and our own optimiser moves the atoms and the cell, with the stress corrected for the finite cutoff."}, "notes": ["Its times may leave out other runs that it had begun."], "structure": {"relaxed_in": null, "starting_structure": "a measured one from the Crystallography Open Database", "before_relaxation": {"space_group": "I4/mmm", "cell": {"a": 3.861, "c": 7.824}, "sites": [["V", "2a", 0, 0, 0], ["Pt", "2b", 0, 0, 0.5], ["Pt", "4d", 0, 0.5, 0.25]]}}, "notes_on_the_results": {"notes": ["The electrons settled in another state when the bands were calculated."]}, "run_times": {"this_calculation": ["The learned potential PET-OMat, first guess at the structure, which DFT may not use (4 atoms): 9 s on 4 vCPUs (Intel Xeon).", "VASP, vdW-DF3-opt2 single point, 14 runs: from 29 s (4 atoms, 400 k-points, light settings) to 15 min (8 atoms, 1,000 k-points, spin-polarised) on 16 vCPUs, summing to 60 min.", "The learned potential PET-OMat, finite-difference Hessian to precondition DFT's relaxation, 5 runs: from 7 s to 9 s (both of those: 8 atoms) on 4 vCPUs (Intel Xeon), summing to 42 s.", "VASP, vdW-DF3-opt2 relaxation, 5 runs (3 steps): from 3.3 min (4 atoms, 400 k-points, spin-polarised) to 23 min (8 atoms, 384 k-points, spin-polarised) on 16 vCPUs, summing to 58 min.", "VASP, vdW-DF3-opt2 single point with band energies, 2 runs (8 atoms, 384 k-points, bands at 185 k-points, spin-polarised): 10 to 11 min each on 16 vCPUs (AMD EPYC).", "Together these used 37 vCPU-hours."]}}